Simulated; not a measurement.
{"formula": "Ba5PbP2", "space_group": "I4/mcm", "property": "electric field gradients and quadrupole couplings", "method": {"name": "r²SCAN+rVV10", "program": "dft", "known_error": "In our tests on 74 crystals, 83 quadrupole couplings of various elements lay typically 10% from the measured ones, and within 25% four times in five, though small ones can be far off."}, "notes": ["The gradients are for atoms at rest. Vzz is the tensor's principal value of largest size. A coupling is the size of eQVzz/h, for the isotope's tabulated quadrupole moment Q (Stone, IAEA, INDC(NDS)-0833, 2021). A site's number counts its element's sites in the structure's order.", "Spin–orbit coupling is left out, which can move the gradients at and beside Pb. In our tests it moved some heavy elements' by next to nothing, and Bi's in Bi₂Se₃ by over half.", "We haven't compared a gradient at Pb with measurement, so the known error doesn't cover it.", "The remaining notes are on the crystal's structure and ground state.", "Without spin–orbit coupling, the gap in r²SCAN+rVV10 of a compound of Pb, Bi or Po can be far wider than the real one, as it is in PbTe and Bi₂Te₃."], "structure": {"cell": {"a": 8.79, "c": 15.829}, "sites": [["Ba", "4c", 0, 0, 0], ["Ba", "16l", 0.1567, 0.6567, 0.1294], ["Pb", "4a", 0, 0, 0.25], ["P", "8h", 0.3445, 0.8445, 0]], "relaxed_in": "r²SCAN+rVV10", "starting_structure": "a guess, made by putting other elements into another crystal's structure, and relaxing or resizing it with learned potentials"}, "values": {"sites": {"Ba1": {"Vzz_1e21_V_per_m2": 10.3, "asymmetry": 0.0, "Vzz_axis": "along c", "isotope": "137Ba", "quadrupole_coupling_size_MHz": 59.0, "highest_NQR_line_MHz": 29.5}, "Ba2": {"Vzz_1e21_V_per_m2": 9.74, "asymmetry": 0.28, "Vzz_axis": "at 14° to its shortest bond (to P)", "isotope": "137Ba", "quadrupole_coupling_size_MHz": 55.6, "highest_NQR_line_MHz": 28.2}, "Pb": {"Vzz_1e21_V_per_m2": -10.6, "asymmetry": 0.0}, "P": {"Vzz_1e21_V_per_m2": 0.9, "asymmetry": 0.29}}}, "ground_state": {"method": "r²SCAN+rVV10", "program": "dft", "energy_above_hull_meV_per_atom": 0, "magnetic_order": "none"}, "notes_on_the_results": {"notes": ["The remaining notes are on the crystal's structure and ground state.", "Spin–orbit coupling takes the ground state's density of states at the Fermi level from 0.00 to 0.03 per eV per atom."]}, "run_times": {"this_property": ["r²SCAN+rVV10 single point with electric field gradients (16 atoms, 75 k-points): 53 s on 4 vCPUs (Intel Xeon)."]}}